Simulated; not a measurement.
{"formula": "SnP2O3Cl8", "space_group": "P-1", "property": "surface energy and band edges", "of": {"face": "(1 0 0)", "termination": "Cl, with Cl at 0.38 Å and Cl at 1.07 Å beneath it as cut"}, "method": {"name": "r²SCAN+rVV10 on a slab, with HSE06 for the band edges that are marked so", "program": "dft", "known_error": "In our tests on ten faces, ionisation energies were on average 0.4 eV off in HSE06 and 0.8 in r²SCAN, and up to 1.1 and 1.7 too low (MgO), and seven faces' affinities 0.3 and 0.4 eV off on average, and up to 0.9 and 1.2; the surface energy is untested."}, "notes": ["Layers, chains or molecules can stay where the learned potential left them, with forces under the limit, so the outer atoms' moves are unsure.", "The cut breaks no bond between nearest neighbours.", "The slab is bare and stoichiometric. A learned potential (PET-OMat) chose its cut and starting positions, from which r²SCAN+rVV10 relaxed it, with its middle held. A reconstruction may have been missed.", "The values leave out spin–orbit coupling.", "The remaining notes are on the crystal's structure and ground state.", "In a crystal of molecules, the gap in r²SCAN+rVV10 was typically 35 to 45% narrower than by G₀W₀ in our tests."], "structure": {"cell": {"a": 8.445, "b": 8.791, "c": 10.476, "alpha": 69.91, "beta": 71.09, "gamma": 65.12}, "sites": [["Sn", "2i", 0.094, 0.2085, 0.2598], ["P", "2i", 0.2148, 0.7865, 0.4349], ["P", "2i", 0.2256, 0.8065, 0.8731], ["O", "2i", 0.0527, 0.8096, 0.8639], ["O", "2i", 0.1393, 0.8034, 0.5824], ["O", "2i", 0.1459, 0.9378, 0.3201], ["Cl", "2i", 0.0423, 0.4883, 0.7987], ["Cl", "2i", 0.1826, 0.5865, 0.4113], ["Cl", "2i", 0.2189, 0.7965, 0.0651], ["Cl", "2i", 0.2528, 0.1777, 0.4222], ["Cl", "2i", 0.2777, 0.0156, 0.7573], ["Cl", "2i", 0.3359, 0.1735, 0.0687], ["Cl", "2i", 0.4293, 0.6065, 0.8194], ["Cl", "2i", 0.4794, 0.7194, 0.4018]], "relaxed_in": "r²SCAN+rVV10", "starting_structure": "a measured one from the Crystallography Open Database", "slab": {"atoms": 84, "thickness_A": 22.5, "surface_cell": {"a": 8.79, "b": 10.48, "gamma": 69.9}}}, "values": {"surface_energy_J_per_m2": 0.1, "ionisation_energy_eV": 7.3, "electron_affinity_eV": 3.49, "ionisation_energy_hse06_eV": 7.91, "electron_affinity_hse06_eV": 3.16, "gap_at_face_eV": 3.81, "tensile_surface_stress_averaged_over_directions_N_per_m": 0.0, "outer_atoms_move_out_from_slab_middle_A": {"Cl": 0.03}}, "ground_state": {"method": "r²SCAN+rVV10", "program": "dft", "energy_above_hull_meV_per_atom": 0, "magnetic_order": "none"}, "run_times": {"this_property": ["The learned potential PET-OMat, first guess at the structure, which DFT may not use (28 atoms): 19 s on 4 vCPUs (AMD EPYC).", "The learned potential PET-OMat, screening and relaxations of candidate slabs, 3 runs (at most 128 atoms): from 2.5 min (1 face) to 15 min (13 faces) on 16 vCPUs (AMD EPYC), summing to 20 min.", "r²SCAN+rVV10 relaxation in a fixed cell, 6 runs (4 k-points, cell with vacuum): from 6.9 min (56 atoms, 7 steps) to 14 min (56 atoms, 12 steps) on 16 vCPUs, summing to 58 min.", "r²SCAN+rVV10 single point, 12 runs: from 19 s (28 atoms, 24 k-points) to 3.1 min (84 atoms, 6 k-points, cell with vacuum) on 16 vCPUs, summing to 16 min.", "r²SCAN+rVV10 single point with band energies, 4 runs: from 16 s (28 atoms, 12 k-points, bands at 1 k-point) to 7.8 min (84 atoms, 6 k-points, bands at 17 k-points, cell with vacuum) on 16 vCPUs, summing to 21 min.", "HSE06 single point with band energies (28 atoms, 12 k-points, bands at 1 k-point): 2.8 min on 32 vCPUs (AMD EPYC).", "HSE06 single point, 3 runs (56 atoms, 4 k-points, cell with vacuum): 47 min to 2.3 h each on 16 vCPUs, summing to 4.3 h.", "Together these used 100 vCPU-hours.", "These runs were for 3 cuts of its faces together."]}}